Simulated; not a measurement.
{"formula": "Sc3Fe4P4", "space_group": "Immm", "property": "plasma frequency and Fermi velocity", "method": {"name": "r²SCAN", "program": "The DFT code and BoltzTraP2 26.3.1", "known_error": "In our tests on 28 metals, its plasma frequencies missed the measured ones by 13% in the median and were mostly too high, most of all in the magnets Fe and FeSn, at 1.7 and 2.6 times the measured."}, "notes": ["BoltzTraP2 interpolated the bands from 8354 irreducible k-points. The sums over the Fermi surface are at 300 K, without spin–orbit coupling. The plasma frequency is Drude's, unscreened. All electrons are taken to have one mean free path λ, which isn't calculated. Correlations that make electrons heavier are left out.", "These are the figures of the magnetic order that is given, and can change much with that order.", "The remaining notes are on the crystal's structure and ground state.", "r²SCAN puts the magnetic metals Cr, Fe and Co too low in energy beside many of their compounds, so one that has been made can seem unstable, most of all where that element is among its competing phases.", "r²SCAN can give a metal moments that are too large, or that the real one lacks, and can choose the wrong order."], "caution": "The crystal's structure or ground state is in some doubt; see the notes after the results.", "values": {"plasma_frequency_eV": 2.36, "rms_fermi_velocity_1e5_m_per_s": 2.3, "resistivity_times_mean_free_path_1e-16_ohm_m2": 21.8, "lowest_plasma_frequency_eV": 2.12, "highest_plasma_frequency_eV": 2.55, "resistivity_times_mean_free_path_along_best_axis_1e-16_ohm_m2": 18.5, "resistivity_times_mean_free_path_along_worst_axis_1e-16_ohm_m2": 25.3}, "structure": {"cell": {"a": 3.539, "b": 6.92, "c": 12.552}, "sites": [["Sc", "2a", 0, 0, 0], ["Sc", "4j", 0.5, 0, 0.3847], ["Fe", "8l", 0, 0.3006, 0.3209], ["P", "4h", 0, 0.2143, 0.5], ["P", "4i", 0, 0, 0.2243]], "relaxed_in": "r²SCAN", "starting_structure": "a calculated one from the Open Quantum Materials Database"}, "ground_state": {"method": "r²SCAN", "program": "dft", "energy_above_hull_meV_per_atom": 73, "magnetic_order": "antiferromagnetic"}, "notes_on_the_results": {"notes": ["The plasma frequency is 2.55 eV along a, 2.37 along b and 2.12 along c, with a root mean square of 2.36. On their own k-mesh, these sums have 0.56 states per eV and atom at the Fermi level.", "The resistivity times λ is 18.5 × 10⁻¹⁶ Ω m² along a, 22.6 along b and 25.3 along c, with a harmonic mean of 21.8.", "The remaining notes are on the crystal's structure and ground state.", "Against the structure on which the magnetic orders were first compared, the lowest one's relaxation strains the crystal by up to 1.3%."]}, "run_times": {"this_property": ["r²SCAN single point with band energies, 23 runs (11 atoms, 648 k-points, spin-polarised): from 22 s (bands at 152 k-points) to 56 s (bands at 759 k-points) on 16 vCPUs (AMD EPYC), summing to 15 min.", "BoltzTraP2, band interpolation and Boltzmann transport, 4 runs (11 atoms, 12 bands): from 6 s (152 irreducible k-points) to 66 s (2,761 irreducible k-points) on 4 vCPUs (AMD EPYC), summing to 91 s.", "BoltzTraP2, band interpolation and Boltzmann transport (11 atoms, 12 bands, 8,354 irreducible k-points): 3.4 min on 32 vCPUs (Intel Xeon).", "Together these used 6.0 vCPU-hours."]}}